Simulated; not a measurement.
{"property": "migration barrier of a dopant or an impurity", "host": "Y3Al5O12", "host_structure": "garnet", "guest": "Ni", "defect": "interstitial Ni", "charge": 2, "unpaired_electrons": 2, "choice_of_charge": "A rough first look in r²SCAN tried the charges +2, +1 and 0. This one was taken as the lowest of those over part of the gap. It needn't be the stable one at a given Fermi level.", "definition": "The highest point of the lowest path that was found on which the guest can travel without end in at least one direction, counted from the defect's lowest form (a form is a relaxed local minimum), at a fixed charge and spin. As for diffusion in equilibrium, the path needn't pass through that form, though a guest that starts there has to get out of it first. The guest may take a host atom's site while that atom stays beside it (within 3.3 Å for the lowest form, unless the path has a lower one, and about 4.7 Å on the way, or 0.3 Å more in the larger cell). It leaves out the energy to form the defect, and any trapping at others.", "method": "Plane-wave PAW DFT in our DFT code, on the host's r²SCAN lattice, with the supercell fixed and all atoms free. Forms were relaxed from many starts and joined by climbing-image elastic bands, in r²SCAN at 420 eV, in 80 sites with one mean-value k-point. The search then went on from its low forms and hops in 320 sites with the Γ point. In all it took 136 relaxations and 73 bands in r²SCAN. r²SCAN's barrier is from single points on the deciding structures, at 520 eV with one mean-value k-point. HSE06's adds to each of those the change from r²SCAN to HSE06 in the 80-site cell, where both relaxed the forms and the bands. HSE06 had no search of its own. The number of unpaired electrons was held, and a path on which it changes could be lower. A charged cell has a uniform background, and no correction, which would nearly cancel in a barrier. There is no zero-point, thermal, spin–orbit or added dispersion term.", "known_errors": "Against measured barriers of interstitials, r²SCAN missed 13 in covalent semiconductors, mostly silicon, by 0.11 eV on average (at worst 0.75 too low); 5 of H, Li and He in TiO₂, SnO₂ and In₂O₃ by 0.42 eV on average (at worst 1.15 too low); and 10 loosely measured ones, most in nitrides, by 0.43 eV on average (at worst 1.15 too low). HSE06 did about as well. None was of a halogen or in HfO₂, ZrO₂ or Al₂O₃, and a measured barrier can include trapping or be along a harder direction. The search can miss a lower form or path. A second one, with other random starts and twice the effort, moved 3 of 97 barriers by over 0.1 eV. VASP, on the same structures, came within 0.02 eV of 18 r²SCAN barriers of closed-shell defects in hosts with a gap, on average, and 0.11 at worst.", "migration_barrier_eV": {"r2SCAN": 0.8, "HSE06": 0.76}, "r2SCAN_barrier_is_for_travel": "in all three dimensions", "directions": {"about": "These are r²SCAN's as relaxed, and those by extent count from form A. Directions and planes are in the conventional cell, and stand for their equivalents, which together may span more dimensions than one path does. All but the lowest had a lighter search, and so are upper bounds.", "r2SCAN_barriers_by_extent_of_travel_eV": {"in all three dimensions": 0.8}}, "path": {"about": "Structures and energies here are r²SCAN's as relaxed, before the final single points, and energies count from form A. A letter stands for all of a form's copies by symmetry, and a hop may be taken either way. Up to five of the lowest forms are listed, with those on the path. Other atoms than those named may lie well off their sites.", "forms": {"A": {"r2SCAN_energy_eV": 0.0, "is": "Ni between the sites. Nearest to the guest are 4 O at 1.86 to 2.03 Å and 1 O at 2.24 Å."}, "B": {"r2SCAN_energy_eV": 0.13, "is": "Ni between the sites. Nearest to the guest are 6 O at 1.95 to 2.09 Å and 2 Al at 2.21 Å."}, "C": {"r2SCAN_energy_eV": 0.36, "is": "Ni between the sites. Nearest to the guest are 4 O at 1.80 to 2.06 Å."}, "D": {"r2SCAN_energy_eV": 0.36, "is": "Ni between the sites. Nearest to the guest are 6 O at 1.93 to 2.29 Å and 1 Al at 2.32 Å."}, "E": {"r2SCAN_energy_eV": 0.48, "is": "Ni between the sites. Nearest to the guest are 4 O at 1.82 to 1.99 Å."}}, "hops": [{"hop": 1, "between": ["B", "A"], "largest_moves": "Al by 0.9 Å", "r2SCAN_energies_along_it_eV": [0.13, 0.4, 0.23, 0.05, 0.0]}, {"hop": 2, "between": ["B", "E"], "largest_moves": "Ni by 1.6 Å", "r2SCAN_energies_along_it_eV": [0.13, 0.8, 0.65, 0.53, 0.48], "is_the_highest": true, "its_moments_or_occupations_change_on_the_way": true}, {"hop": 3, "between": ["E", "C"], "largest_moves": "Al by 0.9 Å and Ni by 0.6 Å", "r2SCAN_energies_along_it_eV": [0.48, 0.57, 0.72, 0.49, 0.36]}, {"hop": 4, "between": ["C", "A"], "largest_moves": "Ni by 1.2 Å", "r2SCAN_energies_along_it_eV": [0.36, 0.46, 0.62, 0.14, 0.0]}], "a_sequence_of_hops_that_repeats": [1, 2, 3, 4, 1, 2, 3, 4], "at_the_highest_saddle": "Nearest to the guest are 3 O at 1.90 to 1.96 Å, 2 O at 2.16 to 2.26 Å and 2 Al at 2.29 to 2.32 Å.", "in_HSE06": "Its value is from another path than this one, which comes close in r²SCAN."}, "r2SCAN_as_relaxed_by_sites_in_the_supercell_eV": {"80": 0.72, "320": 0.8, "80, for the larger cell's form and saddle": 0.72}, "structures": {"about": "The cells are the host's r²SCAN ones. The atoms are those within 4.5 Å of the guest, in Å from it, as r²SCAN relaxed them. The saddle needn't lie beside the lowest form.", "space_group": "Ia-3d (230)", "conventional_cell_ang": [[12.009, 0.0, 0.0], [0.0, 12.009, 0.0], [0.0, 0.0, 12.009]], "supercell_ang": [[12.009, 12.009, 0.0], [12.009, -12.009, 0.0], [-12.009, 0.0, -12.009]], "lowest_form": ["Ni 0.00 0.00 0.00", "O -0.08 1.86 -0.06", "O -1.90 -0.41 -0.54", "O -0.31 -0.56 1.93", "O 1.85 -0.58 0.60", "O 0.22 0.23 -2.22", "Al -0.91 -1.09 -1.91", "O 0.25 -2.17 -1.13", "Al 1.33 0.18 2.13", "Al 0.61 2.14 -1.80", "Al -2.47 -0.99 1.24", "Y 0.64 -2.59 1.26", "Y 2.17 -0.98 -1.85", "O 2.39 1.45 -1.41", "Y -2.40 2.15 -0.28", "O -1.76 -2.72 0.89", "O 1.33 1.83 2.52", "O -2.91 0.81 1.57", "O -1.19 2.70 -2.20", "Y 0.61 3.52 1.22", "Al 3.69 -1.00 1.14", "O -2.08 -1.61 -3.04", "O -1.79 3.29 1.62", "Al -2.35 2.03 2.73", "Al 3.60 2.04 -0.27", "O 2.92 -0.36 2.94", "O 1.00 3.88 -1.20", "O -1.14 1.45 3.88", "O -2.72 -1.53 3.02", "O 4.01 -1.56 -0.59", "O 4.19 0.84 0.91", "O 3.02 -2.75 1.58", "O 0.98 -2.22 3.66", "O -3.58 1.42 -2.13", "Y -3.91 -0.95 -1.79", "Al 0.63 -4.00 -1.78", "O -4.18 -1.32 0.61", "O 1.20 2.39 -3.58"], "highest_saddle": ["Ni 0.00 0.00 0.00", "O -0.82 -0.46 -1.65", "O -1.40 1.27 0.46", "O 1.93 -0.22 -0.23", "O 0.66 -0.11 2.05", "O 0.07 -2.22 0.37", "Al 1.47 -1.37 1.09", "Al -2.23 0.11 -0.63", "O 0.86 1.86 -1.39", "Al 1.42 0.23 -2.20", "Y 1.57 1.81 1.13", "O -2.52 -1.07 0.61", "Y -1.85 0.20 2.46", "O 1.59 -1.56 -2.62", "Al -1.81 -2.81 0.96", "Y -0.27 -2.83 -2.12", "Al -0.26 3.12 -2.04", "O -3.14 0.88 -1.83", "O -1.39 -2.18 2.72", "Al -1.78 3.18 0.91", "O 0.08 3.47 1.50", "O 0.67 0.56 -3.84", "O 2.55 -2.55 1.63", "O 3.12 0.82 -2.43", "Y -1.81 0.20 -3.61", "O -2.10 -3.38 -0.85", "O -1.40 3.74 -0.85", "Al 1.26 0.20 3.99", "O 3.75 1.42 1.31", "O 1.66 1.98 3.38", "O -2.11 2.57 2.70", "O -1.38 2.55 -3.28", "O -0.54 0.77 4.28", "Y 4.38 0.20 -0.57", "Al 2.75 -2.80 -2.04", "O 2.52 3.62 0.32"]}, "warnings_in_any_run_including_those_set_aside": {"cutoff_below_recommended": "The cutoff of 420 eV is below the recommended 500 eV.", "changed_orbitals": "An atom's p, d or f electrons moved to other orbitals or atoms between two SCF runs.", "lost_moment": "An atom or the cell lost its initial magnetic moment.", "changed_spin": "The magnetic moment of an atom or the cell changed by 0.3 Bohr magnetons between two SCF runs.", "neb_electronic_states": "The barrier may be based on energies from two different electronic states.", "neb_end_point": "The last end point is at least 0.357 eV higher than another geometry on the same side of the energy maximum, so the barrier from this end point is underestimated.", "band_order_not_read": "Two electronic states cross at the path's highest point."}, "run_times": ["a first look at one charge, with several r²SCAN relaxations side by side, in our DFT code (81 atoms): 265 s on 16 vCPUs (AMD EPYC).", "a stretch of the search, which is many r²SCAN relaxations and elastic bands, in our DFT code, 4 runs (81 to 321 atoms): 1,618 to 6,490 s each on 16 vCPUs (AMD EPYC).", "r²SCAN single point, in our DFT code, 4 runs (81 atoms): 8 to 21 s each on 16 vCPUs (AMD EPYC).", "r²SCAN single point, at the higher cutoff and on the finer mesh, in our DFT code, 8 runs (321 atoms): 149 to 229 s each on 16 vCPUs (AMD EPYC).", "relaxations in r²SCAN and then in HSE06, in our DFT code, 2 runs (81 atoms): 131 to 134 s each on 16 vCPUs (AMD EPYC).", "elastic bands in r²SCAN and then in HSE06, with their ends' relaxations, in our DFT code, 6 runs (81 atoms): 545 to 1,124 s each on 16 vCPUs (AMD EPYC).", "HSE06 single point, in our DFT code (81 atoms): 138 s on 16 vCPUs (AMD EPYC)."]}